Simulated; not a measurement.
{"formula": "La3CeO4Cl4", "space_group": "Pmm2", "property": "band gap", "method": {"name": "HSE06, without phonons or spin–orbit coupling", "program": "dft", "known_error": "We have no test on such magnets, and in our tests on 44 magnetic insulators of 3d metals HSE06 missed the measured gap by 0.7 eV on average."}, "notes": ["The least direct gap is taken within one spin.", "Coordinates of k are in the reciprocal axes of the conventional cell.", "The remaining notes are on the crystal's structure and ground state.", "r²SCAN+U can choose the wrong magnetic order, or give one to a crystal that really has none."], "caution": "The crystal's structure or ground state is in some doubt; see the notes after the results.", "values": {"band_gap_eV": 3.53, "gap_type": "indirect, but nearly direct", "valence_top_at": "zone-boundary point k = (0, 0, 0.5)", "conduction_bottom_at": "Γ", "least_direct_gap_eV": 3.55, "least_direct_gap_at": "Γ", "sizes_of_the_largest_moments_within_atomic_spheres_μB": {"Ce": 0.94}}, "structure": {"cell": {"a": 4.111, "b": 8.211, "c": 6.937}, "sites": [["La", "1a", 0, 0, 0], ["La", "2h", 0.5, 0.2506, 0.3501], ["Ce", "1b", 0, 0.5, 0.0034], ["O", "1c", 0.5, 0, 0.1753], ["O", "1d", 0.5, 0.5, 0.1728], ["O", "2g", 0, 0.2517, 0.175], ["Cl", "1a", 0, 0, 0.5432], ["Cl", "1b", 0, 0.5, 0.5446], ["Cl", "2h", 0.5, 0.2507, 0.8074]], "relaxed_in": "r²SCAN+U (U = 1 eV on Ce)", "starting_structure": "a guess, made by putting other elements into another crystal's structure, and relaxing or resizing it with learned potentials"}, "ground_state": {"method": "r²SCAN+U", "program": "dft", "energy_above_hull_meV_per_atom": 0, "band_gap_eV": 1.62, "magnetic_order": "ferromagnetic", "kind_of_order_is_decided_in_this_method": false}, "notes_on_the_results": {"notes": ["Both edges belong to the majority spin.", "The remaining notes are on the crystal's structure and ground state.", "The magnetic order is undecided, since the lowest states are too close to rank with confidence.", "The gap depends on the order: in r²SCAN+U and on the same k-points, another state, with opposed spins and no net moment, has a gap that is 0.14 eV wider."]}, "run_times": {"this_property": ["HSE06 single point with band energies (12 atoms, 45 k-points, bands at 7 k-points, spin-polarised): 2.4 min on 16 vCPUs (AMD EPYC)."]}}